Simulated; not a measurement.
{"formula": "BaSrCaFeO6", "space_group": "F-43m", "property": "magnetocrystalline anisotropy and orbital moments", "method": {"name": "r²SCAN with spin–orbit coupling, by second variation with a local stand-in for r²SCAN's exchange–correlation kernel in the spins' response", "program": "dft", "known_error": "On 20 ferromagnetic metals in our tests, given their measured structures and orders, it had the measured easy direction for 15 and the anisotropy constant within a factor of two for 10, but another order can reverse its sign."}, "notes": ["The finest k-mesh has 343 points, with 84 empty bands and a smearing of 0.1 eV.", "By its cubic symmetry the crystal has no anisotropy of second order.", "The remaining notes are on the crystal's structure and ground state.", "r²SCAN+U can choose the wrong magnetic order, or give one to a crystal that really has none."], "caution": "The crystal's structure or ground state is in some doubt; see the notes after the results.", "values": {"anisotropy_constant_MJ_per_m3": null}, "structure": {"cell": {"a": 8.15}, "sites": [["Ba", "4a", 0, 0, 0], ["Sr", "4b", 0.5, 0.5, 0.5], ["Ca", "4c", 0.25, 0.25, 0.25], ["Fe", "4d", 0.75, 0.75, 0.75], ["O", "24g", 0.5243, 0.25, 0.25]], "relaxed_in": "r²SCAN+U (U = 2.5 eV on Fe)", "starting_structure": "a calculated one from the Materials Project"}, "ground_state": {"method": "r²SCAN+U", "program": "dft", "energy_above_hull_meV_per_atom": 98, "magnetic_order": "ferromagnetic"}, "notes_on_the_results": {"notes": ["None of the figures below is given as a value, since it is an oxide or a halide that comes out as a metal, which is often false and then spoils the anisotropy.", "Spin–orbit coupling is added to the collinear state by second variation. In r²SCAN the spin moments within atomic spheres are Fe 2.32, O 0.21 μB. This calculation leaves out the U, so its moments and gap differ from the ground state's. The net spin moment gives μ₀M = 0.34 T.", "Orbital moments within atomic spheres, in second variation, with the spins along a, and positive where parallel to the atom's spin: O 0.003 μB.", "The remaining notes are on the crystal's structure and ground state.", "The Fe ions lie on a symmetry axis and, by a rough count from the net moment, may have their d level partly filled. Uniform strains that split it led to no clearly lower state, but no run started from a Jahn–Teller distortion that alternates from ion to ion. So r²SCAN+U could have missed a gap that needs such a distortion, or an order of the orbitals or charges.", "The crystal comes out as a metal with its U, which suits insulators: a U favours moments, and an order of charges or orbitals that would open a gap can be missed."]}, "run_times": {"this_property": ["r²SCAN single point with force-theorem magnetic anisotropy (10 atoms, 7×7×7 k-mesh, spin-polarised): 49 s on 4 vCPUs (AMD EPYC)."]}}